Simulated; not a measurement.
{"formula": "C9H4Br3N", "space_group": "P2_1/c", "property": "spin–orbit splittings at the band edges", "method": {"name": "r²SCAN with spin–orbit coupling", "program": "dft", "known_error": "In our tests on 11 semiconductors with no atom heavier than tellurium, r²SCAN's split-off energies were typically 5% under the measured ones (in Carrier and Wei, arXiv:cond-mat/0403409), while its gaps are usually too narrow, and its spin splittings have had only one test against measurement (Sakano et al., arXiv:1205.3005)."}, "notes": ["The bands, and so the gap, were made self-consistent with spin–orbit coupling, with no atom moved.", "The crystal has an inversion, which with time reversal keeps every level twofold, so no band's spins are split.", "Coordinates of k are in the reciprocal axes of the conventional cell.", "The remaining notes are on the crystal's structure and ground state.", "In a crystal of molecules, the gap in r²SCAN+rVV10 was typically 35 to 45% narrower than by G₀W₀ in our tests."], "structure": {"cell": {"a": 3.882, "b": 12.164, "c": 19.736, "beta": 97.87}, "sites": [["C", "4e", -0.0027, 0.0411, 0.1956], ["C", "4e", 0.0283, 0.0806, 0.9028], ["C", "4e", 0.0997, 0.52, 0.3726], ["C", "4e", 0.1549, 0.6595, 0.6367], ["C", "4e", 0.1914, 0.5393, 0.7359], ["C", "4e", 0.2796, 0.6414, 0.7067], ["C", "4e", 0.3107, 0.5207, 0.8058], ["C", "4e", 0.409, 0.1976, 0.6923], ["C", "4e", 0.4893, 0.1001, 0.6591], ["H", "4e", 0.0673, 0.6176, 0.2809], ["H", "4e", 0.1153, 0.095, 0.9565], ["H", "4e", 0.2464, 0.0556, 0.3295], ["H", "4e", 0.2459, 0.259, 0.6638], ["N", "4e", 0.4774, 0.7183, 0.7433], ["Br", "4e", 0.2448, 0.7052, 0.0957], ["Br", "4e", 0.3223, 0.6307, 0.4304], ["Br", "4e", 0.31, 0.0833, 0.5657]], "relaxed_in": "r²SCAN+rVV10", "starting_structure": "a measured one from the Crystallography Open Database"}, "values": {"r²SCAN_gap_without_the_coupling_eV": 2.91, "r²SCAN_gap_with_the_coupling_eV": 2.91, "valence_top_at": "near k = (0.01, 0.28, 0.01)", "conduction_bottom_at": "Γ", "valence_spin_splitting_meV": 0, "valence_spin_splitting_coefficient_α_eV_Å": 0, "conduction_spin_splitting_meV": 0, "conduction_spin_splitting_coefficient_α_eV_Å": 0}, "ground_state": {"method": "r²SCAN+rVV10", "program": "dft", "energy_above_hull_meV_per_atom": 302, "magnetic_order": "none"}, "notes_on_the_results": {"notes": ["Without the coupling, neither edge is a threefold level that lies clear of the other bands, so no split-off energy is given.", "The remaining notes are on the crystal's structure and ground state.", "Its volume ends 5% smaller than in the measured structure from which it began. The calculation leaves out thermal and zero-point expansion."]}, "run_times": {"this_property": ["r²SCAN single point, 2 runs (68 atoms): 10 s (10 k-points) and 25 s (40 k-points) on 16 vCPUs (Intel Xeon).", "r²SCAN single point with band energies, 2 runs (68 atoms, 10 k-points): 29 s (bands at 48 k-points) and 71 s (bands at 16 k-points) on 16 vCPUs (Intel Xeon).", "r²SCAN+SOC single point with band energies (68 atoms, 10 k-points, with a search for the band edges over many further k-points): 58 s on 16 vCPUs (Intel Xeon).", "Together these used 51 vCPU-minutes."]}}